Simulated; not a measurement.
{"formula": "Dy3NTe3", "space_group": "P2_1/c", "property": "refractive index and optical absorption", "method": {"name": "r²SCAN+rVV10 by independent particles, moved to HSE06's gap, without excitons, local fields, phonons or spin–orbit coupling", "program": "our DFT code", "known_error": "We have no test with 4f electrons held in the core, and in our tests on 54 other crystals with direct gaps over 1.2 eV, it missed the refractive index measured below the gap by 3% on average."}, "notes": ["If p, d or f levels of Te form a band edge, spin–orbit coupling mixes them, which can brighten a weak or forbidden transition, though not one that parity forbids, and can shrink the spread between polarisations. The 4f electrons of Dy are held in the core, so every transition from or to them is missing, and the real crystal can absorb light below these onsets.", "The onsets share the error of HSE06's gap. In our tests on six semiconductors with 4f electrons in the core, HSE06's gap was narrower than the measured one, mostly an edge of absorption, by 0.35 eV on average and by up to 0.6.", "The remaining notes are on the crystal's structure and ground state.", "Dy is calculated as trivalent, with its 4f electrons held in the core, so their moment and levels are left out. Its PAW file is pslibrary's, regenerated with an added f projector that was set by agreement with VASP.", "The gap in r²SCAN+rVV10 is typically 20 to 30% too narrow, by our tests.", "With spin–orbit coupling a gap in r²SCAN+rVV10 is usually too narrow, so it needn't be nearer the real one than the gap without.", "The ground state's values with spin–orbit coupling are our DFT code's without it, plus the changes that VASP finds in r²SCAN, since our DFT code can't add it with our PAW files that hold 4f electrons in the core."], "caution": "Some of these results are doubtful; see the notes after them.", "structure": {"cell": {"a": 8.056, "b": 11.887, "c": 8.602, "beta": 109.09}, "sites": [["Dy", "4e", 0.1021, 0.0229, 0.3612], ["Dy", "4e", 0.2676, 0.7094, 0.1555], ["Dy", "4e", 0.3403, 0.0885, 0.7952], ["N", "4e", 0.1736, 0.5347, 0.1237], ["Te", "4e", 0.0079, 0.234, 0.6873], ["Te", "4e", 0.2745, 0.5196, 0.5841], ["Te", "4e", 0.4537, 0.1901, 0.5162]], "relaxed_in": "r²SCAN+rVV10", "starting_structure": "a calculated one from the Materials Project"}, "values": {"refractive_index_at_long_wavelengths": 2.89, "electronic_permittivity": 8.36, "refractive_index_at_589_nm": 3.5, "refractive_index_at_589_nm_by_polarisation": {"along b": 3.21, "at 6° from c": 3.47, "nearly perpendicular to the bc plane": 3.79}, "birefringence_at_long_wavelengths": 0.164, "birefringence_at_589_nm": 0.584, "abbe_number": null, "onset_of_direct_absorption_at_1_per_μm_eV": 2.1, "onset_above_band_gap_eV": 0.38, "onset_of_direct_absorption_at_10_per_μm_eV": 2.44, "direct_absorption_at_589_nm_per_μm": 1.2, "efficiency_of_an_ideal_solar_cell_0.5_μm_thick_by_direct_absorption_percent": 17.7}, "ground_state": {"method": "r²SCAN+rVV10", "program": "our DFT code", "energy_above_hull_meV_per_atom": 0, "magnetic_order_without_4f_moments": "none"}, "notes_on_the_results": {"notes": ["Every transition is moved up by 0.36 eV, which makes the least direct gap 1.75 eV, as in HSE06. The band gap in HSE06 is 1.72 eV, and without phonons nothing is absorbed between the two.", "The transition across r²SCAN+rVV10's least direct gap, at Γ, is forbidden or nearly so: its Kane energy 2|p|²/m is under 0.01 eV. The first transition at that point whose mean Kane energy is 1 eV or more lies 0.61 eV higher.", "Direct absorption that is under 1 per μm, but can still matter in a thick piece, begins at the least direct gap of 1.75 eV.", "Some polarisation reaches 1 per μm at 2.06 eV, and at 2.23 eV all of them do, a spread of 0.17 eV. The first polarisation lies at 31° from a and the last at 3° from c, 75° apart.", "Up to 9 eV, the mean ε₂, smoothed by 0.1 eV, has a peak of 10 at 4.9 eV.", "Light of 589 nm lies above the direct gap, so the index there is the real part of a complex one, which we haven't tested and which can change fast with the wavelength. The mean index rises by 0.4458 from 656 to 486 nm, for an Abbe number of 5.6, which doesn't count, since the crystal absorbs at or near those wavelengths.", "Sunlight (AM1.5G) offers 21.8 mA/cm² above the band gap of 1.72 eV, of which a film 500 nm thick on a mirror, with no reflection at its front, absorbs 13.6. With only the radiative loss of a perfect absorber with that gap, a film's efficiency would be 17.7%.", "Spin–orbit coupling, which is left out, narrows the least direct gap by an estimated 0.18 eV, and may move the onsets by as much. The absorption at 589 nm could then be much stronger.", "The remaining notes are on the crystal's structure and ground state.", "Learned potentials relaxed some other structures of this formula and put them higher, and DFT didn't calculate them, so one may still be lower.", "The ground state's band edges weren't searched for again with spin–orbit coupling, so its gap with that may be too wide."]}, "run_times": {"this_property": ["Our DFT code, HSE06 single point with band energies (28 atoms, 12 k-points, bands at 4 k-points): 6.6 min on 32 vCPUs (AMD EPYC).", "Our DFT code, r²SCAN+rVV10 single point with independent-particle optics (28 atoms, 24 k-points, 370 bands, k·p interpolation between the k-points): 71 s on 16 vCPUs (AMD EPYC).", "Our DFT code, r²SCAN+rVV10 single point with independent-particle optics (28 atoms, 24 k-points, 1 k-point for the optics, 103 empty bands): 83 s on 16 vCPUs (Intel Xeon).", "Together these used 4.2 vCPU-hours."]}}